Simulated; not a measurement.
{"formula": "Na3Li2IO6", "space_group": "C2/m", "property": "electric field gradients and quadrupole couplings", "method": {"name": "r²SCAN", "program": "dft", "known_error": "In our tests on 74 crystals, 83 quadrupole couplings of various elements lay typically 10% from the measured ones, and within 25% four times in five, though small ones can be far off."}, "notes": ["The gradients are for atoms at rest. Vzz is the tensor's principal value of largest size. A coupling is the size of eQVzz/h, for the isotope's tabulated quadrupole moment Q (Stone, IAEA, INDC(NDS)-0833, 2021). A site's number counts its element's sites in the structure's order.", "Spin–orbit coupling is left out, which can move the gradients at and beside I. In our tests it moved some heavy elements' by next to nothing, and Bi's in Bi₂Se₃ by over half.", "The remaining notes are on the crystal's structure and ground state.", "The gap in r²SCAN is typically 20 to 30% too narrow, by our tests."], "structure": {"cell": {"a": 5.582, "b": 9.985, "c": 5.196, "beta": 105.48}, "sites": [["Na", "2a", 0, 0, 0], ["Na", "4h", 0, 0.172, 0.5], ["Li", "4g", 0, 0.3727, 0], ["I", "2d", 0, 0.5, 0.5], ["O", "4i", 0.2841, 0, 0.7267], ["O", "8j", 0.1889, 0.3659, 0.7222]], "relaxed_in": "r²SCAN", "starting_structure": "a calculated one, made by putting other elements into a structure from the Materials Project or the Crystallography Open Database and relaxing it with the learned potential PET-OMat"}, "values": {"sites": {"Na1": {"Vzz_1e21_V_per_m2": -1.71, "asymmetry": 0.22, "isotope": "23Na", "quadrupole_coupling_size_MHz": 4.29, "highest_NQR_line_MHz": 2.16}, "Na2": {"Vzz_1e21_V_per_m2": 1.07, "asymmetry": 0.06, "isotope": "23Na", "quadrupole_coupling_size_MHz": 2.7, "highest_NQR_line_MHz": 1.35}, "Li": {"Vzz_1e21_V_per_m2": -0.25, "asymmetry": 0.76, "isotope": "7Li", "quadrupole_coupling_size_MHz": 0.237, "highest_NQR_line_MHz": 0.13}, "I": {"Vzz_1e21_V_per_m2": 2.9, "asymmetry": 0.05, "Vzz_axis": "towards a neighbouring O", "isotope": "127I", "quadrupole_coupling_size_MHz": 48.3, "highest_NQR_line_MHz": 14.5}, "O1": {"Vzz_1e21_V_per_m2": 13.7, "asymmetry": 0.01, "isotope": "17O", "quadrupole_coupling_size_MHz": 8.46, "highest_NQR_line_MHz": 2.54}, "O2": {"Vzz_1e21_V_per_m2": 14.8, "asymmetry": 0.09, "isotope": "17O", "quadrupole_coupling_size_MHz": 9.19, "highest_NQR_line_MHz": 2.75}}}, "ground_state": {"method": "r²SCAN", "program": "dft", "energy_above_hull_meV_per_atom": 13, "magnetic_order": "none"}, "notes_on_the_results": {"notes": ["By Löwdin's projections, I's p orbital along the axis of Vzz holds 0.84 electrons, and the two across it 0.85 each on average. These counts move charge from anions to cations, so they compare only between sites with like neighbours, and to about 0.03 electron. In our tests an imbalance of under 0.2 electron followed the gradient poorly.", "The remaining notes are on the crystal's structure and ground state.", "Another structure of this formula, one from Alexandria in space group C2/m too but with its atoms arranged differently, lies 9 meV per atom below the crystal."]}, "run_times": {"this_property": ["r²SCAN single point with electric field gradients (12 atoms, 288 k-points): 17 s on 4 vCPUs (Intel Xeon).", "r²SCAN single point (12 atoms, 288 k-points): 26 s on 4 vCPUs (Intel Xeon).", "Together these used 2.9 vCPU-minutes."]}}